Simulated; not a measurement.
{"step": "HCHO* → CH2* + O*", "covered_by": "(EtCp)*, 3 in the cell, or 1.9 a nm²", "abbreviations": {"EtCp": "ethylcyclopentadienyl, C7H9"}, "face": "Ir(111)", "about": "Part of a network of reactions for the thermal atomic layer deposition of Ir on itself. The slab was cut from the crystal at rev-vdW-DF2's lattice (a = 3.859 Å), and is 11.1 Å thick, with its lowest 67% of atoms held. In rev-vdW-DF2's tests of this slab with Cl, CO and an adatom, a finer k-mesh than the energies' moved an energy of adsorption by up to 0.02 eV (1.0%), a wider cell (where the site was the same) by 0.05 eV (2.3%), and more held layers by 0.06 eV (2.9%), where the percentages are of those energies' mean size.", "method": "Plane-wave PAW DFT in our DFT code. rev-vdW-DF2 made the structures and vibrations, from starts that learned potentials proposed, and r²SCAN+rVV10, optB88-vdW and RPBE are single points on those structures. optB88-vdW is close kin to rev-vdW-DF2, so their agreement shows little. RPBE has no dispersion, so it binds large fragments too weakly, to the slab and to each other. A star marks what is adsorbed. Energies are electronic, with no zero-point energy unless they say so. PET-MAD ran with D3 dispersion. The slab is Ir150, with its lowest 100 atoms held, in a cell of 1.61 nm² by 30 Å, with a dipole correction. Its k-mesh is 2×2 shifted for structures and 3×3 shifted for energies, which are extrapolated from a Gaussian smearing of 0.2 eV. Each energy had a search for lower electronic states. rev-vdW-DF2's also tested for a magnet, and the other methods have spin only where it found one. In a bond or a structure the slab's atoms are marked (s) and the layer's (l), and z is from the slab's highest atom under the layer alone. Atoms count as bonded within 1.22 times the sum of their covalent radii plus 0.1 Å, and hollows of different stacking aren't told apart. Wavenumbers are with the slab held still, so by the reduced mass the stretch of a bond to one of its atoms is too low, by up to about half where that atom is much the lighter. The layer is held still too, so the stretch of a heavy atom's bond to one of its light atoms can be several times too low. The layer's copies are spectators, and whatever the equation names is added to them. Every structure has that same count, which stay whole on the slab but are arranged anew, and its energy is taken against the layer alone, as its own search arranged it, which needn't be the lowest way. What is added can squeeze the spectators into the rest of a small cell, which can cost more than on a wide face at this coverage. Only a metal atom that is added, bare or in a complex, may bond to spectators, and not if one of its ligands is their like. Any other bond to one counts as another species, and so as another step. Whether such a layer would form, or last at a process's temperature, isn't tested here. Each reactant and product is at its lowest found, in a cell of its own with the whole layer.", "the_layer_alone_in_rev-vdW-DF2": {"copies_by_their_bonds": {"C to 1 Ir (×5)": 3}}, "search": "The learned potential PET-MAD began 18 scans and 40 guesses with the bonds half made, tried tops in 64 further arrangements of the spectators, and refined the lowest. DFT tried 3 of its lowest paths, and a lower one may exist. Moves between sites, of the spectators too, are taken to be faster than the step.", "known_errors": ["Against 15 barriers of small molecules on Ru, Rh, Ir and NiAl, derived from measurements (three are those of functionals that match molecular beams, one of them RPBE), the mean absolute error was 0.41 eV (46% of the mean size) in rev-vdW-DF2, 0.50 (55%) in r²SCAN+rVV10, 0.35 (39%) in optB88-vdW and 0.16 (18%) in RPBE. On average rev-vdW-DF2 put the 7 from the gas 0.56 eV (77%) too low, the 5 splittings on the surface 0.29 eV (31%) too low and the 3 recombinations 0.28 eV (22%) too high. In rev-vdW-DF2, 29 differences between them of over 0.2 eV (0.87 on average) were 58% off, and 86% had the right sign. So rev-vdW-DF2 missed our pass mark (0.2 eV and 25%, with differences under 50% off and 85% right in sign). RPBE met it. Trends between faces are barely tested. No measured case had a halogen, a precursor or a large ligand, or was on Mo or a silicide.", "That check is of clean faces. Among spectators only two values were checked, water's binding among O on Ru and CO's barrier to burning among O on Rh (with 0.44 of a layer, against the measured 0.5), and the mean absolute error was 0.18 eV (20% of the mean size) in rev-vdW-DF2, 0.33 (37%) in r²SCAN+rVV10, 0.18 (21%) in optB88-vdW and 0.27 (30%) in RPBE. These are too few for a pass.", "A lower arrangement may exist. A fragment that is no step's reactant has seldom had such a start.", "Of 161 random states and tops on covered faces, a search twice as long from another seed found one lower by over 0.1 eV for 29 (18%), by 1.12 eV at most, and only a higher one for 25. It found one for 1 of the 2 that had none.", "In 14 random cases with no spin in the narrower cells, VASP's r²SCAN+rVV10 gave the saddles' heights over their two ends within 0.008 eV of this program's on average (1.0% of their mean size), and 0.04 eV at worst."], "outcome": "The top is a saddle that was converged on DFT's forces, with a negative curvature along its mode. DFT relaxations from its two sides gave the structures before and after it. Those could stop at 0.05 eV/Å, so either may be a shelf and no true minimum.", "top_above_the_reactants_eV": {"covered": {"rev-vdW-DF2": 0.98, "r²SCAN+rVV10": 1.01, "optB88-vdW": 0.95}, "clean": {"rev-vdW-DF2": 0.98, "r²SCAN+rVV10": 1.03, "optB88-vdW": 0.95, "RPBE": 0.98}}, "top_above_the_free_molecule_eV": {"covered": {"rev-vdW-DF2": -0.03, "r²SCAN+rVV10": -0.25, "optB88-vdW": -0.04, "RPBE": 1.17, "range": "1.42 eV, 381% of their mean size (0.22 eV without RPBE)", "signs": "differ, but only by RPBE's"}, "clean": {"rev-vdW-DF2": -0.09, "r²SCAN+rVV10": -0.3, "optB88-vdW": -0.08, "RPBE": 0.71}}, "top_above_the_products_eV": {"covered": {"rev-vdW-DF2": 1.14, "r²SCAN+rVV10": 1.2, "optB88-vdW": 1.11, "RPBE": 1.42, "range": "0.31 eV, 25% of their mean size (0.09 eV without RPBE)"}, "clean": {"rev-vdW-DF2": 1.15, "r²SCAN+rVV10": 1.25, "optB88-vdW": 1.1, "RPBE": 1.12}}, "reaction_energy_eV": {"covered": {"rev-vdW-DF2": -0.16, "r²SCAN+rVV10": -0.19, "optB88-vdW": -0.16, "signs": "agree"}, "clean": {"rev-vdW-DF2": -0.17, "r²SCAN+rVV10": -0.21, "optB88-vdW": -0.15, "RPBE": -0.14}}, "rise_of_the_top_from_the_clean_face_eV": {"rev-vdW-DF2": 0.06, "r²SCAN+rVV10": 0.05, "optB88-vdW": 0.04, "RPBE": 0.45, "range": "0.41 eV, 273% of their mean size (0.02 eV without RPBE)", "signs": "agree"}, "rates": {"about": "By transition-state theory, at kT/h over the highest in free energy of the top and the two sides, with no tunnelling, diffusion or count of equivalent paths. Where two fragments meet, a constant is per site, and is to be multiplied by both coverages. The adsorbate's atoms vibrate harmonically on a rigid slab, with imaginary modes and those under 50 cm⁻¹ raised to that, which understates the entropy of what is loosely bound. They leave out the layer's own vibrations and the entropy of its arrangements.", "°C": [200, 300, 400], "forward": {"rev-vdW-DF2_zero_point_change_to_the_top_eV": -0.09, "rev-vdW-DF2_prefactor_over_the_top_at_300_°C_per_s": "1.0e+13", "log10_rate_constant_per_s": {"rev-vdW-DF2": [3.4, 5.2, 6.4], "r²SCAN+rVV10": [3.1, 4.9, 6.1], "optB88-vdW": [3.7, 5.4, 6.6], "RPBE": [1.2, 3.3, 4.8], "range": [2.5, 2.1, 1.8], "range_without_RPBE": [0.6, 0.5, 0.5]}}, "backward": {"rev-vdW-DF2_zero_point_change_to_the_top_eV": -0.01, "rev-vdW-DF2_prefactor_over_the_top_at_300_°C_per_s": "8.0e+12", "log10_rate_constant_per_s": {"rev-vdW-DF2": [0.8, 3.0, 4.5], "r²SCAN+rVV10": [0.2, 2.5, 4.0], "optB88-vdW": [1.2, 3.2, 4.7], "RPBE": [-2.1, 0.5, 2.4], "range": [3.3, 2.7, 2.3], "range_without_RPBE": [1.0, 0.7, 0.7]}}, "from_the_gas": {"about": "Of an ideal gas that is trapped at every collision, and then either leaves or takes this step, on 15 sites a nm². It assumes a free way to where the path begins, which may be a ready hole in the layer, so the real chance may be orders of magnitude lower.", "collisions_per_site_and_s_at_10_Pa": [15000.0, 13000.0, 12000.0], "log10_chance_per_collision_if_the_way_in_is_free": {"rev-vdW-DF2": [-4.2, -4.2, -4.1], "r²SCAN+rVV10": [-1.9, -2.2, -2.4], "optB88-vdW": [-4.2, -4.1, -4.0], "RPBE": [-17.0, -14.7, -13.1], "range": [15.1, 12.5, 10.7], "range_without_RPBE": [2.3, 2.0, 1.7]}}}, "in_rev-vdW-DF2": {"apart": {"HCHO*": "C to 1 Ir; O to 2 Ir", "CH2*": "C to 2 Ir", "O*": "O to 3 Ir"}, "along_the_path": {"before": {"eV_against_the_top_on_the_structures_mesh": -1.01, "parting_C1–O4_Å": 1.42, "bonded": "C to 1 Ir; O to 2 Ir"}, "top": {"eV_against_the_top_on_the_structures_mesh": 0.0, "parting_C1–O4_Å": 2.21, "bonded": "C to 1 Ir; O to 2 Ir"}, "after": {"eV_against_the_top_on_the_structures_mesh": -1.07, "parting_C1–O4_Å": 3.41, "bonded": "C to 2 Ir; O to 3 Ir"}}, "at_the_top": {"bonds_to_the_slab_Å": {"C1–Ir(s)": [1.91], "O4–Ir(s)": [2.05, 2.09]}, "own_bonds_Å": {"C1–H2": 1.1, "C1–H3": 1.1}, "bader_charge_e": -0.82, "bader_charges_e": {"C1": -0.09, "H2": 0.04, "H3": 0.03, "O4": -0.8}, "work_function_eV": {"the_layer_alone": 3.85, "with_it": 3.82}, "wavenumbers_cm-1": "331i 204 240 285 475 486 654 760 907 1355 2972 3057", "to_the_nearest_spectators_Å": ["H2–H(l) 2.11", "O4–H(l) 2.37", "O4–H(l) 2.51"], "structure_Å": "C1 0.00 0.00 1.78; H2 0.88 -0.07 2.43; H3 -0.95 -0.14 2.31; O4 0.14 -2.15 1.31; Ir(s) 0.09 0.54 -0.06; Ir(s) -1.20 -1.85 -0.26; Ir(s) 1.46 -1.85 -0.22; H(l) 2.86 -0.78 2.39; H(l) -1.55 -3.38 2.43; H(l) 1.38 -4.11 2.28"}}, "notes": ["Some of the clean face's values are from a cell of another width."], "doubts": ["The barrier to getting through the layer from the gas has no estimate here, and may be what limits this step.", "Some of these results are doubtful; see the notes after them."], "notes_on_the_results": {"doubts": ["In rev-vdW-DF2 1 of 3 starts of HCHO* on the clean face didn't stay as they were. The lowest of those became HCO* + H*, 0.55 eV below the given state, which may be short-lived.", "In rev-vdW-DF2 1 of 4 starts of CH2* didn't stay as they were. The lowest of those became CH* + H*, 0.35 eV below the given state, which may be short-lived.", "In rev-vdW-DF2 1 of 2 starts of CH2* on the clean face didn't stay as they were. The lowest of those became CH* + H*, 0.62 eV below the given state, which may be short-lived."]}, "run_times": ["a search for a fragment's layers with the learned potential PET-MAD (262 atoms): 4,219 s on 16 vCPUs (AMD EPYC).", "anneals by molecular dynamics, and relaxations with a learned potential, and not DFT (198 atoms): 129 s on one shared H100.", "relaxations with a learned potential, and not DFT (198 atoms): 2 s on one shared H100.", "rev-vdW-DF2 relaxation of a slab in our DFT code, 4 runs (198 atoms): 288 to 540 s each on 16 vCPUs (AMD EPYC).", "a run of our DFT code that needed more memory, 2 runs (198 atoms): 354 to 375 s each on 16 vCPUs (AMD EPYC).", "rev-vdW-DF2 single point on a slab in our DFT code, with a search for lower electronic states, 3 runs (198 to 202 atoms): 757 to 4,019 s each on 32 vCPUs (AMD EPYC, Intel Xeon).", "a search for a fragment's poses with the learned potential PET-MAD (154 atoms): 419 s on 16 vCPUs (AMD EPYC).", "a search for a step's saddles with the learned potential PET-MAD, 2 runs (154 to 202 atoms): 2,572 to 2,608 s each on 16 vCPUs (AMD EPYC, Intel Xeon).", "a search for a fragment's poses among spectators with the learned potential PET-MAD (202 atoms): 968 s on 16 vCPUs (Intel Xeon).", "rev-vdW-DF2 search for a saddle and its ends in our DFT code, with the learned potential PET-MAD choosing the steps (202 atoms): 5,034 s on 16 vCPUs (Intel Xeon).", "r²SCAN+rVV10 single point on a slab in our DFT code, with a search for lower electronic states (198 atoms): 1,107 s on 16 vCPUs (AMD EPYC).", "optB88-vdW single point on a slab in our DFT code, with a search for lower electronic states (198 atoms): 340 s on 16 vCPUs (AMD EPYC).", "RPBE single point on a slab in our DFT code, with a search for lower electronic states (198 atoms): 311 s on 16 vCPUs (AMD EPYC).", "rev-vdW-DF2 single point on a slab in our DFT code, with a search for lower electronic states (198 atoms): 130 s on 16 vCPUs (AMD EPYC).", "r²SCAN+rVV10 single point on a slab in our DFT code, with a search for lower electronic states (202 atoms): 388 s on 32 vCPUs (AMD EPYC).", "optB88-vdW single point on a slab in our DFT code, with a search for lower electronic states (202 atoms): 259 s on 32 vCPUs (AMD EPYC).", "RPBE single point on a slab in our DFT code, with a search for lower electronic states (202 atoms): 237 s on 32 vCPUs (Intel Xeon).", "rev-vdW-DF2 force constants of an adsorbate by finite differences in our DFT code (202 atoms): 4,242 s on 16 vCPUs (Intel Xeon)."]}